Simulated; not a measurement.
{"formula": "YCuSe2", "space_group": "P2/m", "property": "point defect", "of": {"defect": "Se vacancy", "site": ["Se", "2n", 0.2557, 0.5, 0.1711]}, "method": {"name": "DD-RSH-CAM supercell at one k-point, with the atoms held where r²SCAN left them after a search in PBEsol, and corrected for its size", "program": "VASP 6.6.1, with our DFT code for the band gap and the permittivities, and pydefect 0.10.1 for the correction", "known_error": "Seven anion vacancies' levels were 0.2 eV from measured ones on average."}, "notes": ["Charges from +2 to −2 were calculated, in a supercell of 48 atoms whose images lie 9.5 Å apart. There, at one mean-value k-point, away from Γ, VASP relaxed twelve defect structures with PBEsol, and then, with r²SCAN, the best at each charge that the defect held. A relaxation stops, often at its first step in the second functional, once it is predicted to gain under 4 meV more in the first or 8 meV in the second, and that gain is counted. One that runs out of steps may have up to 50 meV left. The size correction (after Kumagai and Oba) uses a static permittivity of 11.6 to 17.1 by axis. Of two sites it is on the one that is lowest at a charge of +2, by 0.02 eV in PBEsol. Its other charges were started only there, and on another site its levels may differ.", "The remaining notes are on the crystal's structure and ground state.", "r²SCAN puts Cu's and Ag's filled d levels too high, so such a compound's gap is typically 0.6 to 1.1 eV too narrow, and can close."], "caution": "Some of these results are doubtful; see the notes after them.", "values": {"host_band_gap_eV": 1.88, "stable_charges": [2, 0], "further_charges_may_be_stable": true, "transition_levels": [{"charges": "+2/0", "above_valence_band_eV": 1.05, "below_conduction_band_eV": 0.83}]}, "structure": {"cell": {"a": 6.448, "b": 4.07, "c": 7.048, "beta": 91.22}, "sites": [["Y", "1a", 0, 0, 0], ["Y", "1f", 0, 0.5, 0.5], ["Cu", "2m", 0.3663, 0, 0.3397], ["Se", "2m", 0.2532, 0, 0.6718], ["Se", "2n", 0.2557, 0.5, 0.1711]], "relaxed_in": "r²SCAN", "starting_structure": "a calculated one from the Alexandria database"}, "ground_state": {"method": "r²SCAN", "program": "our DFT code", "energy_above_hull_meV_per_atom": 7, "magnetic_order": "none"}, "notes_on_the_results": {"notes": ["VASP then ran DD-RSH-CAM on five of the defect's structures and on the perfect cell, with the atoms held. Those are the states that were stable in r²SCAN or might become so, and the hybrid hasn't tested any other charge. The valence-band top is the perfect cell's highest level, moved by r²SCAN's step from its k-point to the true top, and the gap of 1.9 eV is DD-RSH-CAM's by our DFT code. DD-RSH-CAM's share of exact exchange falls from 100% at short range to 12% at long range, which is the inverse of the crystal's electronic permittivity, and is half way between at 0.4 Å. In our tests DD-RSH-CAM gives Cu₂O its measured gap, but makes those of CuCl, CuBr and CuI 0.5 to 0.8 eV too wide.", "As the Fermi level rises through the gap, the defect's charge goes from +2 to 0. (+2/0) lies 1.05 eV above the valence-band top and 0.83 eV below the conduction-band bottom. It takes more than one electron at once, but there the charge +1 lies 0.09 eV higher, so near that a negative U isn't shown. No negative state was found to be stable in the gap (though the crossing (0/−1) lies only 0.10 eV inside the conduction band).", "Counting from the valence-band top, the study from r²SCAN's energies, in HSE06's gap of 1.6 eV, has (+2/0) at 0.79 eV. That puts (+2/0) 0.82 eV below HSE06's conduction-band bottom.", "At a charge of +2, its 2 nearest Cu (at first 2.45 Å away) move about 0.85 Å outwards, and its 3 nearest Y (at first 2.87 Å away) move about 0.25 Å outwards. At a charge of 0, its 2 nearest Cu (at first 2.45 Å away) move about 0.7 Å inwards, and its 3 nearest Y (at first 2.87 Å away) move about 0.05 Å outwards.", "Another form of this crystal is 4 meV per atom lower, so this one may be unstable to a distortion that this supercell can't hold."]}, "run_times": {"this_property": ["Our DFT code, r²SCAN DFPT permittivity and Born charges with their ground state (8 atoms, 128 k-points, 432-point k-mesh for the density and further k-points of its own for the field's response): 77 s on 16 vCPUs (Intel Xeon).", "Our DFT code, RPA@r²SCAN dielectric matrix at one q-point with its ground state (8 atoms, 2 k-points, 771 empty bands, 150 eV screening cutoff): 9 s on 16 vCPUs (Intel Xeon).", "Our DFT code, DD-RSH-CAM single point (8 atoms, 105 k-points): 92 s on 16 vCPUs (Intel Xeon).", "Our DFT code, DD-RSH-CAM's screened stand-in single point with band energies (8 atoms, 105 k-points, bands at 3 k-points): 3.6 min on 16 vCPUs (Intel Xeon).", "Our DFT code, r²SCAN single point (8 atoms, 48 k-points): 9 s on 4 vCPUs (Intel Xeon).", "Our DFT code, HSE06 single point with band energies (8 atoms, 105 k-points, bands at 3 k-points): 3.4 min on 16 vCPUs (Intel Xeon).", "Our DFT code, r²SCAN single point with band energies (8 atoms, 96 k-points, bands at 4 k-points): 24 s on 4 vCPUs (Intel Xeon).", "Our DFT code, r²SCAN DFPT Γ-point phonons, permittivity and Born charges with their ground state (8 atoms, 128 k-points, 432-point k-mesh for the density and further k-points of its own for the field's response): 4.1 min on 16 vCPUs (Intel Xeon).", "pydefect, finite-size charge corrections, 18 runs: 2 to 4 s each on 4 vCPUs, summing to 49 s.", "Its runs, timed or not, include those on the perfect crystal, and the semilocal search for the defect's structures."]}}